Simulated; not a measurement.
{"formula": "Au2S", "space_group": "Pn-3m", "property": "relaxed structure and formation energy", "method": {"name": "r²SCAN", "program": "our DFT code", "known_error": "On compounds other than oxides and halides in our tests, it missed measured formation enthalpies by 0.06 eV per atom and volumes by 1.6% on average."}, "notes": ["The values with spin–orbit coupling rest on a further run, with no atom moved. All the others leave it out. In our tests on six compounds, our DFT code and VASP differed by 0.01 eV per atom on average in the coupling's effect on the formation energy.", "The hull is built from a list of measured and predicted phases of these elements, in the same method. Most of those were relaxed by a learned potential and then loosely by DFT, which in a few left the potential's cell as it was.", "In our tests the cohesive energies of 22 transition metals missed by 0.4 eV per atom on average, and a compound carries its elements' errors in proportion.", "The formation energy is relative to fcc Au and orthorhombic S₈.", "The gap in r²SCAN is typically 20 to 30% too narrow, by our tests.", "With spin–orbit coupling a gap in r²SCAN is usually too narrow, so it needn't be nearer the real one than the gap without."], "caution": "Some of these results are doubtful; see the notes after them.", "values": {"formation_energy_eV_per_atom": -0.112, "energy_above_hull_meV_per_atom": 0, "cohesive_energy_eV_per_atom": 3.38, "band_gap_eV": 2.43, "gap_is_direct": true, "least_direct_gap_eV": 2.43, "density_g_per_cm3": 9.62, "volume_Å3_per_atom": 24.52, "magnetic_order": "none", "formation_energy_with_spin_orbit_eV_per_atom": -0.083, "band_gap_with_spin_orbit_eV": 2.0, "least_direct_gap_with_spin_orbit_eV": 2.0, "dimensions_of_bonding": 3, "is_polar": false, "nearest_neighbours_Å": {"Au–S": 2.29}, "neighbours": {"Au": "2 S at 2.29 Å (180° apart)", "S": "4 Au at 2.29 Å [SAu₄ tetrahedron]"}, "shortest_distances_of_other_pairs_Å": {"Au–Au": 3.73}, "lowest_mixture_of_other_formulas": [{"formula": "AuS", "space_group": "C2/m", "share_of_atoms": 0.667, "formation_energy_eV_per_atom": -0.127, "structure_is_by_analogy": true}, {"formula": "Au", "share_of_atoms": 0.333}], "energy_above_that_mixture_meV_per_atom": -28}, "measured": ["Measured at an unlisted temperature: a = 5.021 Å (Ishikawa, Solid State Ionics, 1995; COD 1510461). The relaxed volume is 16.2% larger.", "The measured standard entropy is 46.41 J/(K·mol of atoms), at 298.15 K, from the measured heat capacity (Gurevich et al., Thermochimica Acta, 2004).", "Measured: density 11 g/cm³ (cubic, 298 K).", "Measured: volume 21.09 Å³/atom (diffraction)."], "structure": {"origin_choice": 2, "cell": {"a": 5.279}, "sites": [["Au", "4b", 0, 0, 0], ["S", "2a", 0.25, 0.25, 0.25]], "relaxed_in": "r²SCAN", "before_relaxation": {"source": "a measured one from the Crystallography Open Database", "space_group": "Pn-3m", "origin_choice": 2, "cell": {"a": 5.021}, "sites": [["Au", "4b", 0, 0, 0], ["S", "2a", 0.25, 0.25, 0.25]]}}, "notes_on_the_results": {"notes": ["DFT reaches this structure both by itself and after a learned potential has taken the relaxation's first steps. No distortion of lower symmetry was looked for, except any that an order of spins or orbitals brings, so the crystal may be unstable against one.", "Its volume ends 16% larger than in the measured structure from which it began, which is beyond the usual error.", "Learned potentials relaxed some other structures of this formula and put them higher, and DFT didn't calculate them. The nearest are in space groups Cmcm, P2_1/c and P2_1/m, and are estimated to lie about 80, 85 and 120 meV per atom higher.", "The relaxed crystal is itself among the listed phases, one from the Materials Project, and the Materials Project or the COD lists a sample in its space group.", "No moments survive from a start with parallel spins.", "The band gap is direct, at Γ."]}, "run_times": {"relaxation_and_ground_state": ["Our DFT code, r²SCAN single point, 4 runs (6 atoms): from 1 s (54 k-points) to 10 s (5×5×5 k-mesh, spin-polarised) on 4 vCPUs, summing to 19 s.", "Our DFT code, r²SCAN relaxation, 2 runs (6 atoms, 54 k-points): 3 s (3 steps) and 4 s (4 steps) on 4 vCPUs (AMD EPYC).", "Our DFT code, r²SCAN single point with band energies, 2 runs (6 atoms, 54 k-points): 1 s (bands at 2 k-points) and 3 s (bands at 36 k-points) on 4 vCPUs (AMD EPYC).", "Our DFT code, r²SCAN+SOC single point with band energies, 2 runs (6 atoms, 54 k-points): 22 s (bands at 8 k-points) and 93 s (with a search for the band edges) on 4 vCPUs (Intel Xeon 6975P-C).", "Together these used 9.7 vCPU-minutes."]}}